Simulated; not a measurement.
{"formula": "Ba3Ho2Cu2PtO10", "space_group": "C2/m", "property": "lattice thermal conductivity", "of": {"temperature_K": 300}, "method": {"name": "the phonons' Boltzmann equation with three-phonon, four-phonon and isotope scattering but none by spins, and wave-like tunnelling between branches, on forces from r²SCAN", "program": "Our DFT code, phono3py 4.13 and FourPhonon 1.3, with our own scripts for the force constants", "known_error": "In our test of r²SCAN near 300 K on 44 crystals that are bonded in three dimensions, it lay typically 13% above single crystals' measured values and 50% above polycrystals', and one in ten was off by a factor of 2. None of those was a metal or a magnet, or held hydrogen."}, "notes": ["The crystal is taken as perfectly ordered, and any mixing of its elements on one kind of site, as in a solid solution, would usually lower the conductivity, and greatly if their masses differ widely.", "The conductivity is a mean over directions, for the perfect lattice as it is at 0 K, whether or not that survives to this temperature.", "The force constants were fitted to the forces in 78 randomly displaced supercells, with Born charges found by perturbation theory in our DFT code with PBEsol+U, on the crystal as relaxed in that, with a U of 7 eV on Cu.", "The forces are those of the antiferromagnetic state that was calculated, at 0 K. Heat that the spins carry is left out, and so is their scattering of phonons. That scattering would lower the lattice's part, above all where the spins are disordered. In our test at 300 K, MnF₂, MnO and MnTe, and NiO and Fe₂O₃ with a U, came out at 0.7 to 1.4 times their measured conductivities, but Cr₂O₃ at 3.4 times.", "The strongest bonds set the cubic forces' share, which says little of a loosely held atom.", "The carriers' medians are weighted by the heat that each mode carries, and that of the free path needn't be the product of the other two. These medians follow whichever modes still carry the heat, so more scattering can raise them.", "Branches are counted from the lowest at each wavevector.", "The phonons' mesh has 378 wavevectors, and a listed mode's share of the heat is that of all its equivalent wavevectors together. The modes nearest Γ also stand for the longer waves that the mesh misses, so their shares, and those of the lowest frequencies, depend on the mesh.", "Tunnelling between branches is in the conductivity, and is left out of the shares of the heat and of the medians.", "The 4f levels of Ho, which scatter phonons and hold heat in a real crystal, are left out.", "An element's sites are numbered in the order in which the structure lists them.", "The heat capacity and the diffusivity too are the vibrations' alone.", "Wavevectors q are in the reciprocal axes of the conventional cell.", "Our tests of these vibrations against measurement had no crystal with a partly filled 4f shell in the core.", "The values leave out spin–orbit coupling.", "The remaining notes are on the crystal's structure and ground state.", "Ho is calculated as trivalent, with its 4f electrons held in the core, so their moment and levels are left out. Its PAW file is pslibrary's, regenerated with an added f projector that was set by agreement with VASP.", "The ground state's values with spin–orbit coupling are our DFT code's without it, plus the changes that VASP finds in r²SCAN, since our DFT code can't add it with our PAW files that hold 4f electrons in the core.", "r²SCAN can choose the wrong magnetic order, or give one to a crystal that really has none."], "caution": "The crystal's structure or ground state is in some doubt; see the notes after the results.", "structure": {"cell": {"a": 12.441, "b": 5.807, "c": 7.375, "beta": 105.6}, "sites": [["Ba", "2a", 0, 0, 0], ["Ba", "4i", 0.1525, 0, 0.538], ["Ho", "4i", 0.311, 0, 0.1259], ["Cu", "4i", 0.4101, 0, 0.7995], ["Pt", "2d", 0, 0.5, 0.5], ["O", "4i", 0.333, 0, 0.4508], ["O", "8j", 0.0179, 0.2806, 0.7198], ["O", "8j", 0.1836, 0.2712, 0.1269]], "relaxed_in": "r²SCAN", "starting_structure": "a calculated one from the Materials Project"}, "values": {"conductivity_W_per_m_K": 3.9, "conductivity_by_axis_W_per_m_K": {"a": 3.7, "b": 4.2, "c": 3.9}, "principal_conductivities_W_per_m_K": [3.2, 4.2, 4.2], "isotopically_pure_conductivity_W_per_m_K": 3.9, "conductivity_in_100_nm_grains_W_per_m_K": 2.7, "conductivity_by_axis_within_one_100_nm_grain_W_per_m_K": {"a": 2.6, "b": 3.0, "c": 2.6}, "frequency_below_which_heat_is_carried_in_100_nm_grains_cm-1": {"50%": 62, "90%": 253}, "percent_of_heat_by_the_lowest_three_branches_in_100_nm_grains": 55, "lattice_thermal_diffusivity_mm2_per_s": 1.6, "isochoric_heat_capacity_MJ_per_m3_K": 2.42, "heat_carriers": {"median_free_path_nm": 39, "median_speed_km_per_s": 2.4, "median_lifetime_ps": 13, "percent_of_heat_capacity_that_carries_half_the_heat": 0.65}, "frequency_below_which_heat_is_carried_cm-1": {"50%": 48, "90%": 152}, "percent_of_heat_by_frequency_cm-1": {"0 to 50": 52, "50 to 100": 28, "100 to 150": 10, "150 to 200": 3, "200 to 250": 1, "250 to 300": 1, "300 to 350": 2, "over 350": 4}, "percent_of_heat_by_branch": {"1": 20, "2": 26, "3": 22, "4": 4, "5": 3, "6": 2, "7 to 54": 23}, "modes_that_carry_the_most_heat": [{"branch": 3, "at": "q = (0, 1/9, 0)", "equivalent_wavevectors": 2, "frequency_cm-1": 33, "speed_km_per_s": 5.0, "lifetime_ps": 43, "percent_of_heat": 3.9}, {"branch": 3, "at": "q = (0, 0, 1/7)", "equivalent_wavevectors": 2, "frequency_cm-1": 30, "speed_km_per_s": 4.3, "lifetime_ps": 49, "percent_of_heat": 3.5}, {"branch": 3, "at": "q = (0, 1/9, 1/7)", "equivalent_wavevectors": 4, "frequency_cm-1": 43, "speed_km_per_s": 4.5, "lifetime_ps": 21, "percent_of_heat": 3.0}, {"branch": 2, "at": "q = (0, 0, 1/7)", "equivalent_wavevectors": 2, "frequency_cm-1": 19, "speed_km_per_s": 3.0, "lifetime_ps": 78, "percent_of_heat": 2.6}, {"branch": 2, "at": "q = (0, 1/9, 1/7)", "equivalent_wavevectors": 4, "frequency_cm-1": 26, "speed_km_per_s": 2.7, "lifetime_ps": 47, "percent_of_heat": 2.3}, {"branch": 3, "at": "q = (1/3, 0, 0)", "equivalent_wavevectors": 2, "frequency_cm-1": 48, "speed_km_per_s": 4.9, "lifetime_ps": 17, "percent_of_heat": 2.3}, {"branch": 3, "at": "q = (1/3, 1/9, −1/7)", "equivalent_wavevectors": 4, "frequency_cm-1": 60, "speed_km_per_s": 4.6, "lifetime_ps": 13, "percent_of_heat": 2.2}, {"branch": 3, "at": "q = (1/3, 1/9, 0)", "equivalent_wavevectors": 4, "frequency_cm-1": 55, "speed_km_per_s": 4.5, "lifetime_ps": 12, "percent_of_heat": 2.1}], "heat_capacity_weighted_anharmonic_linewidth_percent_of_frequency": 2.2, "cubic_forces_at_classical_thermal_displacements_percent_of_harmonic": 16, "four_phonon_percent_of_heat_carrying_phonons_scattering": 6, "tunnelling_percent_of_conductivity": 8}, "ground_state": {"method": "r²SCAN", "program": "our DFT code", "energy_above_hull_meV_per_atom": 0, "magnetic_order_without_4f_moments": "antiferromagnetic"}, "notes_on_the_results": {"notes": ["The direction of the lowest principal value lies 30° from the normal to b and c.", "The conductivity would be 7% higher without four-phonon scattering, and unchanged in the relaxation-time approximation.", "Our own correction for the longest sound waves, which phono3py's mesh samples poorly, gives 14% of the conductivity.", "The grains' walls are taken to scatter every phonon. The conductivity in grains includes 0.33 W/(m K) of tunnelling, which was calculated again with the walls' scattering added to the modes' widths. The values by axis within one grain include tunnelling.", "Tunnelling isn't calculated again for the mean values without four-phonon scattering and with one isotope of each element, but is held at 0.32 W/(m K).", "By the fitted force constants, the lowest optical mode at Γ is 67 cm⁻¹, moving the atoms mostly along c, with 99% of its kinetic energy on Ba (99% on Ba2); and the lowest mode of the waves that double the cell, at q = (1, 0, 1/2), is 53 cm⁻¹, with 48% of its kinetic energy on Ba (48% on Ba2), 28% on Ho, 13% on Pt and 10% on O. A mode can be low because its atoms are heavy, so these shares needn't show which atom is held most loosely.", "A separate calculation of its harmonic spectrum, by frozen waves, found no imaginary mode at its own wavevectors.", "The remaining notes are on the crystal's structure and ground state.", "Without a U, the gap in r²SCAN of a compound with moments on an open d shell can be several times too narrow."]}, "run_times": {"this_property": ["Drawing of randomly displaced supercells: 2 s on 4 vCPUs (AMD EPYC).", "Our DFT code, r²SCAN single point, 82 runs (spin-polarised): from 16 s (54 atoms, 2×2×2 k-mesh) to 75 s (90 atoms, 12 k-points) on 16 vCPUs, summing to 54 min.", "Our DFT code, PBEsol+U single point, 4 runs (18 atoms, spin-polarised): from 33 s to 45 s (both of those: 30 k-points, light settings) on 4 vCPUs, summing to 2.7 min.", "Our DFT code, PBEsol+U single point (18 atoms, 180 k-points, spin-polarised): 46 s on 16 vCPUs (AMD EPYC).", "Our DFT code, PBEsol+U search for the lowest filling of the orbitals, 2 runs (18 atoms, 15 k-points, spin-polarised, light settings): 20 to 22 s each on 4 vCPUs.", "Our DFT code, PBEsol+U relaxation (18 atoms, 36 k-points, spin-polarised, 8 steps): 88 s on 16 vCPUs (AMD EPYC).", "Our DFT code, PBEsol+U single point with band energies, 2 runs (18 atoms, 180 k-points, spin-polarised): 59 s (bands at 30 k-points) and 79 s (bands at 107 k-points) on 16 vCPUs (AMD EPYC).", "Our DFT code, PBEsol+U DFPT permittivity and Born charges with their ground state (18 atoms, 96 k-points, 384-point k-mesh for the field's response in a reduced basis, spin-polarised): 8.2 min on 16 vCPUs (AMD EPYC).", "phono3py and FourPhonon, phonon Boltzmann transport with three-phonon scattering and randomly sampled four-phonon processes, after a fit of force constants to given forces (18 atoms, 378 three-phonon q-points): 7.8 min on 16 vCPUs (AMD EPYC).", "Together these used 20 vCPU-hours."]}}